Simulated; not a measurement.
{"material": "amorphous Nb₀.₈Ta₀.₂O₂.₅ on 4H-SiC", "family": "amorphous insulators on GaN and silicon carbide", "design": {"channel": "4H-SiC", "host": "Nb", "guest": "Ta", "share": 0.2, "nitrogen": 0}, "what": "one periodic stack of amorphous Nb₀.₈Ta₀.₂O₂.₅ and 4H-SiC(0001), with two interfaces", "formula": "Nb21Ta5C120H24O77Si120", "method": "Quenched from the melt with the learned potential PET-MAD, and partly relaxed in r²SCAN with the channel's inner planes held. The barriers use this stack's line-up, HSE06 edges for the channel, and dielectric-dependent PBE0 edges for the vibrating glass. The channel is two mirrored halves, whose backs are capped with hydrogen and face each other across a gap.", "check_against_measurements": {"summary": "Barriers for holes were compared with 18 photoemission values from three groups, mostly of simple oxides on GaN. A change of insulator within one group's values was 0.63 eV off, against 1.03 eV for predicting no change, but among the metal oxides alone it was hardly better than predicting no change. Barriers for electrons failed the same check (1.6 eV off, no better than no change), and oxynitrides, the interface's own dipole and the other properties are unchecked.", "properties": {"barrier for holes": {"bar": "missed, with an error in a change of 0.63 eV, where 0.5 was allowed and predicting no change gives 1.03", "least_change_taken_as_resolved": "0.65 eV"}}, "failed": {"barrier for electrons": "an error in a change of 1.63 eV, against a bar of 0.50 and 1.60 for predicting no change"}}, "known_limit": "Against 12 measured cases on GaN and SiC, ten of this method's conduction edges were within about 0.8 eV, as often high as low. MgO's was about 3 eV too low, and that of an oxide of Al and Ti 1.5 eV too high. So a change in the barrier for electrons between insulators was no better than predicting none.", "caveats": ["By our own rule, a cell is partly crystallised if its cations' strongest Bragg peak is over half a perfect crystal's. Glassy ones have 0.15 to 0.4 of it, and some lie between.", "The hybrid's gaps of these glasses can miss those of real films by about 2 eV either way. Silica's is 9.9 eV against a measured 8.9 (Afanas'ev and Stesmans, 2000), and MgO's barriers on GaN are 2.3 eV for holes and 0.1 for electrons, against a measured 1.2 and 2.8 (Supardan and colleagues, 2019)."], "quench_ps": 14.1, "partly_crystallised": false, "strongest_bragg_peak_of_the_cations": 0.417, "barriers_ev": {"electrons": -0.225, "holes": 2.215}, "r2scan_gap_at_one_k_point_ev": 2.108, "largest_force_left_ev_angstrom": 0.246, "structure_from_learned_potential": {"lattice_angstrom": [[9.228, 5.328, 0.0], [-9.228, 5.328, 0.0], [0.0, 0.0, 45.679]], "sites_fractional": [["Si", 0.9991, 0.5045, 0.6], ["Si", 0.1696, 0.8372, 0.5997], ["Si", 0.0042, 0.007, 0.6022], ["Si", 0.1619, 0.3407, 0.6011], ["Si", 0.3357, 0.6735, 0.6005], ["Si", 0.3329, 0.1711, 0.5968], ["Si", 0.5005, 0.5027, 0.5993], ["Si", 0.669, 0.8343, 0.6014], ["Si", 0.5017, 0.0049, 0.5974], ["Si", 0.6604, 0.3368, 0.6009], ["Si", 0.8396, 0.6702, 0.6007], ["Si", 0.8339, 0.1737, 0.5996], ["C", 0.1672, 0.6696, 0.5862], ["C", 0.333, 0.0027, 0.585], ["C", 0.1648, 0.173, 0.5866], ["C", 0.3332, 0.5046, 0.5873], ["C", 0.5041, 0.8365, 0.5861], ["C", 0.4993, 0.3377, 0.5845], ["C", 0.6702, 0.6694, 0.5872], ["C", 0.8346, 0.0034, 0.5881], ["C", 0.6674, 0.173, 0.5862], ["C", 0.8314, 0.5012, 0.5866], ["C", 0.0031, 0.8397, 0.587], ["C", 0.9985, 0.3386, 0.5854], ["Si", 0.1666, 0.6668, 0.5449], ["Si", 0.3328, 0.9999, 0.5442], ["Si", 0.1655, 0.1677, 0.5451], ["Si", 0.3328, 0.5005, 0.5454], ["Si", 0.501, 0.8334, 0.5448], ["Si", 0.5004, 0.3344, 0.5441], ["Si", 0.6675, 0.6672, 0.5453], ["Si", 0.8336, 0.0003, 0.5457], ["Si", 0.6672, 0.1685, 0.5448], ["Si", 0.8327, 0.4998, 0.5452], ["Si", 0.0005, 0.8347, 0.5453], ["Si", 0.9998, 0.3344, 0.5447], ["C", 0.1667, 0.5, 0.5312], ["C", 0.3333, 0.8333, 0.5312], ["C", 0.1667, 1.0, 0.5312], ["C", 0.3333, 0.3333, 0.5312], ["C", 0.5, 0.6667, 0.5312], ["C", 0.5, 0.1667, 0.5312], ["C", 0.6667, 0.5, 0.5312], ["C", 0.8333, 0.8333, 0.5312], ["C", 0.6667, 1.0, 0.5312], ["C", 0.8333, 0.3333, 0.5312], ["C", 0.0, 0.6667, 0.5312], ["C", 0.0, 0.1667, 0.5312], ["Si", 0.1667, 0.5, 0.4897], ["Si", 0.3333, 0.8333, 0.4897], ["Si", 0.1667, 1.0, 0.4897], ["Si", 0.3333, 0.3333, 0.4897], ["Si", 0.5, 0.6667, 0.4897], ["Si", 0.5, 0.1667, 0.4897], ["Si", 0.6667, 0.5, 0.4897], ["Si", 0.8333, 0.8333, 0.4897], ["Si", 0.6667, 1.0, 0.4897], ["Si", 0.8333, 0.3333, 0.4897], ["Si", 0.0, 0.6667, 0.4897], ["Si", 0.0, 0.1667, 0.4897], ["C", 0.1667, 0.6667, 0.4759], ["C", 0.3333, 0.0, 0.4759], ["C", 0.1667, 0.1667, 0.4759], ["C", 0.3333, 0.5, 0.4759], ["C", 0.5, 0.8333, 0.4759], ["C", 0.5, 0.3333, 0.4759], ["C", 0.6667, 0.6667, 0.4759], ["C", 0.8333, 0.0, 0.4759], ["C", 0.6667, 0.1667, 0.4759], ["C", 0.8333, 0.5, 0.4759], ["C", 0.0, 0.8333, 0.4759], ["C", 0.0, 0.3333, 0.4759], ["Si", 0.1667, 0.6667, 0.4346], ["Si", 0.3333, 0.0, 0.4346], ["Si", 0.1667, 0.1667, 0.4346], ["Si", 0.3333, 0.5, 0.4346], ["Si", 0.5, 0.8333, 0.4346], ["Si", 0.5, 0.3333, 0.4346], ["Si", 0.6667, 0.6667, 0.4346], ["Si", 0.8333, 0.0, 0.4346], ["Si", 0.6667, 0.1667, 0.4346], ["Si", 0.8333, 0.5, 0.4346], ["Si", 0.0, 0.8333, 0.4346], ["Si", 0.0, 0.3333, 0.4346], ["C", 1.0, 0.5, 0.4209], ["C", 0.1667, 0.8333, 0.4209], ["C", 0.0, 0.0, 0.4209], ["C", 0.1667, 0.3333, 0.4209], ["C", 0.3333, 0.6667, 0.4209], ["C", 0.3333, 0.1667, 0.4209], ["C", 0.5, 0.5, 0.4209], ["C", 0.6667, 0.8333, 0.4209], ["C", 0.5, 1.0, 0.4209], ["C", 0.6667, 0.3333, 0.4209], ["C", 0.8333, 0.6667, 0.4209], ["C", 0.8333, 0.1667, 0.4209], ["Si", 1.0, 0.5, 0.3795], ["Si", 0.1667, 0.8333, 0.3795], ["Si", 0.0, 0.0, 0.3795], ["Si", 0.1667, 0.3333, 0.3795], ["Si", 0.3333, 0.6667, 0.3795], ["Si", 0.3333, 0.1667, 0.3795], ["Si", 0.5, 0.5, 0.3795], ["Si", 0.6667, 0.8333, 0.3795], ["Si", 0.5, 1.0, 0.3795], ["Si", 0.6667, 0.3333, 0.3795], ["Si", 0.8333, 0.6667, 0.3795], ["Si", 0.8333, 0.1667, 0.3795], ["C", 0.1667, 0.6667, 0.3656], ["C", 0.3333, 0.0, 0.3656], ["C", 0.1667, 0.1667, 0.3656], ["C", 0.3333, 0.5, 0.3656], ["C", 0.5, 0.8333, 0.3656], ["C", 0.5, 0.3333, 0.3656], ["C", 0.6667, 0.6667, 0.3656], ["C", 0.8333, 0.0, 0.3656], ["C", 0.6667, 0.1667, 0.3656], ["C", 0.8333, 0.5, 0.3656], ["C", 0.0, 0.8333, 0.3656], ["C", 0.0, 0.3333, 0.3656], ["H", 0.1667, 0.6667, 0.3422], ["H", 0.3333, 0.0, 0.3422], ["H", 0.1667, 0.1667, 0.3422], ["H", 0.3333, 0.5, 0.3422], ["H", 0.5, 0.8333, 0.3422], ["H", 0.5, 0.3333, 0.3422], ["H", 0.6667, 0.6667, 0.3422], ["H", 0.8333, 0.0, 0.3422], ["H", 0.6667, 0.1667, 0.3422], ["H", 0.8333, 0.5, 0.3422], ["H", 0.0, 0.8333, 0.3422], ["H", 0.0, 0.3333, 0.3422], ["Si", 1.0, 0.5043, 0.9992], ["Si", 0.167, 0.8336, 0.9996], ["Si", 0.0007, 0.0028, 0.9996], ["Si", 0.1661, 0.3322, 0.0005], ["Si", 0.3343, 0.6671, 0.0003], ["Si", 0.3353, 0.1676, 0.0002], ["Si", 0.4999, 0.5026, 0.0001], ["Si", 0.6658, 0.8363, 0.9998], ["Si", 0.5011, 0.003, 0.0001], ["Si", 0.6667, 0.3376, 0.0001], ["Si", 0.8335, 0.6672, 0.9996], ["Si", 0.8342, 0.1672, 0.0], ["C", 0.1677, 0.6678, 0.0136], ["C", 0.3333, 0.9999, 0.0136], ["C", 0.1684, 0.167, 0.0141], ["C", 0.3331, 0.5, 0.0138], ["C", 0.4997, 0.8356, 0.014], ["C", 0.5, 0.3361, 0.014], ["C", 0.6674, 0.6693, 0.0134], ["C", 0.8329, 0.0007, 0.014], ["C", 0.668, 0.17, 0.0134], ["C", 0.8334, 0.5018, 0.014], ["C", 0.0001, 0.8343, 0.013], ["C", 0.9996, 0.3359, 0.0132], ["Si", 0.1668, 0.6668, 0.0549], ["Si", 0.3331, 0.9996, 0.055], ["Si", 0.1671, 0.1666, 0.0551], ["Si", 0.3333, 0.4998, 0.0551], ["Si", 0.4999, 0.8339, 0.0551], ["Si", 0.4999, 0.334, 0.0551], ["Si", 0.667, 0.6673, 0.0548], ["Si", 0.8332, 0.9999, 0.055], ["Si", 0.6671, 0.1674, 0.0549], ["Si", 0.8334, 0.5002, 0.055], ["Si", 0.9999, 0.8335, 0.0547], ["Si", 0.9997, 0.3339, 0.0547], ["C", 0.1667, 0.5, 0.0688], ["C", 0.3333, 0.8333, 0.0688], ["C", 0.1667, 1.0, 0.0688], ["C", 0.3333, 0.3333, 0.0688], ["C", 0.5, 0.6667, 0.0688], ["C", 0.5, 0.1667, 0.0688], ["C", 0.6667, 0.5, 0.0688], ["C", 0.8333, 0.8333, 0.0688], ["C", 0.6667, 1.0, 0.0688], ["C", 0.8333, 0.3333, 0.0688], ["C", 0.0, 0.6667, 0.0688], ["C", 0.0, 0.1667, 0.0688], ["Si", 0.1667, 0.5, 0.1102], ["Si", 0.3333, 0.8333, 0.1102], ["Si", 0.1667, 1.0, 0.1102], ["Si", 0.3333, 0.3333, 0.1102], ["Si", 0.5, 0.6667, 0.1102], ["Si", 0.5, 0.1667, 0.1102], ["Si", 0.6667, 0.5, 0.1102], ["Si", 0.8333, 0.8333, 0.1102], ["Si", 0.6667, 1.0, 0.1102], ["Si", 0.8333, 0.3333, 0.1102], ["Si", 0.0, 0.6667, 0.1102], ["Si", 0.0, 0.1667, 0.1102], ["C", 0.1667, 0.6667, 0.124], ["C", 0.3333, 0.0, 0.124], ["C", 0.1667, 0.1667, 0.124], ["C", 0.3333, 0.5, 0.124], ["C", 0.5, 0.8333, 0.124], ["C", 0.5, 0.3333, 0.124], ["C", 0.6667, 0.6667, 0.124], ["C", 0.8333, 0.0, 0.124], ["C", 0.6667, 0.1667, 0.124], ["C", 0.8333, 0.5, 0.124], ["C", 0.0, 0.8333, 0.124], ["C", 0.0, 0.3333, 0.124], ["Si", 0.1667, 0.6667, 0.1654], ["Si", 0.3333, 0.0, 0.1654], ["Si", 0.1667, 0.1667, 0.1654], ["Si", 0.3333, 0.5, 0.1654], ["Si", 0.5, 0.8333, 0.1654], ["Si", 0.5, 0.3333, 0.1654], ["Si", 0.6667, 0.6667, 0.1654], ["Si", 0.8333, 0.0, 0.1654], ["Si", 0.6667, 0.1667, 0.1654], ["Si", 0.8333, 0.5, 0.1654], ["Si", 0.0, 0.8333, 0.1654], ["Si", 0.0, 0.3333, 0.1654], ["C", 1.0, 0.5, 0.179], ["C", 0.1667, 0.8333, 0.179], ["C", 0.0, 0.0, 0.179], ["C", 0.1667, 0.3333, 0.179], ["C", 0.3333, 0.6667, 0.179], ["C", 0.3333, 0.1667, 0.179], ["C", 0.5, 0.5, 0.179], ["C", 0.6667, 0.8333, 0.179], ["C", 0.5, 1.0, 0.179], ["C", 0.6667, 0.3333, 0.179], ["C", 0.8333, 0.6667, 0.179], ["C", 0.8333, 0.1667, 0.179], ["Si", 1.0, 0.5, 0.2205], ["Si", 0.1667, 0.8333, 0.2205], ["Si", 0.0, 0.0, 0.2205], ["Si", 0.1667, 0.3333, 0.2205], ["Si", 0.3333, 0.6667, 0.2205], ["Si", 0.3333, 0.1667, 0.2205], ["Si", 0.5, 0.5, 0.2205], ["Si", 0.6667, 0.8333, 0.2205], ["Si", 0.5, 1.0, 0.2205], ["Si", 0.6667, 0.3333, 0.2205], ["Si", 0.8333, 0.6667, 0.2205], ["Si", 0.8333, 0.1667, 0.2205], ["C", 0.1667, 0.6667, 0.2343], ["C", 0.3333, 0.0, 0.2343], ["C", 0.1667, 0.1667, 0.2343], ["C", 0.3333, 0.5, 0.2343], ["C", 0.5, 0.8333, 0.2343], ["C", 0.5, 0.3333, 0.2343], ["C", 0.6667, 0.6667, 0.2343], ["C", 0.8333, 0.0, 0.2343], ["C", 0.6667, 0.1667, 0.2343], ["C", 0.8333, 0.5, 0.2343], ["C", 0.0, 0.8333, 0.2343], ["C", 0.0, 0.3333, 0.2343], ["H", 0.1667, 0.6667, 0.2577], ["H", 0.3333, 0.0, 0.2577], ["H", 0.1667, 0.1667, 0.2577], ["H", 0.3333, 0.5, 0.2577], ["H", 0.5, 0.8333, 0.2577], ["H", 0.5, 0.3333, 0.2577], ["H", 0.6667, 0.6667, 0.2577], ["H", 0.8333, 0.0, 0.2577], ["H", 0.6667, 0.1667, 0.2577], ["H", 0.8333, 0.5, 0.2577], ["H", 0.0, 0.8333, 0.2577], ["H", 0.0, 0.3333, 0.2577], ["O", 0.3437, 0.1567, 0.8636], ["O", 0.5092, 0.5175, 0.9639], ["O", 0.8382, 0.4594, 0.7446], ["Nb", 0.6443, 0.7889, 0.6795], ["O", 0.2887, 0.5897, 0.7113], ["O", 0.042, 0.3277, 0.9141], ["O", 0.152, 0.142, 0.9131], ["O", 0.0111, 0.8383, 0.6824], ["O", 0.4531, 0.5499, 0.7585], ["O", 0.8098, 0.9151, 0.7016], ["O", 0.048, 0.8311, 0.9063], ["O", 0.3369, 0.1777, 0.6325], ["O", 0.9835, 0.4764, 0.6889], ["O", 0.136, 0.3511, 0.6361], ["O", 0.6893, 0.8471, 0.7609], ["O", 0.4905, 0.0011, 0.6328], ["O", 0.5916, 0.6945, 0.8119], ["O", 0.0013, 0.5274, 0.9638], ["Nb", 0.6718, 0.5094, 0.9354], ["O", 0.5266, 0.8351, 0.916], ["O", 0.5034, 0.833, 0.684], ["O", 0.7716, 0.5844, 0.7955], ["O", 0.6404, 0.1424, 0.9175], ["O", 0.3518, 0.2509, 0.7384], ["Ta", 0.4664, 0.655, 0.9341], ["O", 0.2908, 0.9546, 0.7374], ["O", 0.6297, 0.3368, 0.6361], ["O", 0.7862, 0.2303, 0.6885], ["O", 0.4359, 0.8078, 0.7482], ["O", 0.1425, 0.6336, 0.9112], ["O", 0.3496, 0.3891, 0.6831], ["O", 0.0696, 0.0478, 0.725], ["Nb", 0.1501, 0.6572, 0.8173], ["O", 0.1914, 0.7463, 0.6862], ["O", 0.1755, 0.352, 0.7446], ["O", 0.8296, 0.6538, 0.9635], ["O", 0.8075, 0.5556, 0.6885], ["Nb", 0.2636, 0.2403, 0.8403], ["O", 0.1831, 0.339, 0.8599], ["O", 0.8415, 0.5502, 0.912], ["O", 0.0288, 0.2016, 0.6842], ["O", 0.1544, 0.3182, 0.9652], ["Nb", 0.7642, 0.3706, 0.7075], ["O", 0.1109, 0.651, 0.7468], ["Nb", 0.6768, 0.0053, 0.9343], ["O", 0.8408, 0.1917, 0.6352], ["O", 0.9993, 0.5033, 0.7992], ["O", 0.346, 0.6614, 0.9648], ["O", 0.3465, 0.6996, 0.6359], ["O", 0.0975, 0.7725, 0.7942], ["Nb", 0.0242, 0.1771, 0.9367], ["O", 0.8421, 0.0348, 0.9161], ["O", 0.2249, 0.6146, 0.8534], ["O", 0.3392, 0.0261, 0.9105], ["Nb", 0.1649, 0.0133, 0.8882], ["O", 0.9077, 0.7614, 0.7497], ["O", 0.5146, 0.0189, 0.9641], ["O", 0.0855, 0.0467, 0.8549], ["O", 0.8355, 0.1548, 0.964], ["Nb", 0.2686, 0.767, 0.7274], ["O", 0.4525, 0.4128, 0.8346], ["Ta", 0.6473, 0.5624, 0.8289], ["O", 0.182, 0.833, 0.6358], ["O", 0.3536, 0.1639, 0.9648], ["Nb", 0.9747, 0.3166, 0.6643], ["O", 0.5598, 0.3184, 0.6925], ["O", 0.6052, 0.2041, 0.7342], ["Nb", 0.1508, 0.473, 0.883], ["Nb", 0.167, 0.1902, 0.7586], ["O", 0.65, 0.8386, 0.964], ["Ta", 0.9806, 0.6523, 0.6672], ["O", 0.4993, 0.4925, 0.6354], ["Nb", 0.8703, 0.9091, 0.7441], ["Nb", 0.8691, 0.5465, 0.8674], ["Ta", 0.4591, 0.3256, 0.6582], ["Nb", 0.4242, 0.1321, 0.719], ["O", 0.8681, 0.6731, 0.6359], ["O", 0.1602, 0.8221, 0.9637], ["O", 0.6554, 0.3463, 0.9644], ["O", 0.3315, 0.6971, 0.7994], ["O", 0.9569, 0.4315, 0.8725], ["O", 0.9676, 0.0556, 0.7721], ["O", 0.6732, 0.8197, 0.6378], ["O", 0.2687, 0.1286, 0.6839], ["O", 0.7247, 0.4285, 0.8421], ["Nb", 0.3618, 0.4769, 0.7189], ["Nb", 0.9296, 0.6137, 0.7727], ["O", 0.7533, 0.6614, 0.8606], ["O", 0.2305, 0.2083, 0.7985], ["Nb", 0.0725, 0.0375, 0.6799], ["O", 0.0292, 0.6882, 0.8483], ["O", 0.9964, 0.5102, 0.6363], ["Ta", 0.4976, 0.7167, 0.7782], ["O", 0.5648, 0.6239, 0.7017], ["O", 0.0022, 0.0193, 0.9646], ["O", 0.3293, 0.5361, 0.9077], ["Nb", 0.4771, 0.1544, 0.9345], ["O", 0.6261, 0.6358, 0.9176], ["Nb", 0.3599, 0.8621, 0.6594], ["O", 0.0196, 0.0185, 0.6383], ["O", 0.4267, 0.0173, 0.6867], ["O", 0.535, 0.3381, 0.9161], ["Nb", 0.0406, 0.6808, 0.9346]]}, "structure_after_r2scan": {"lattice_angstrom": [[9.228, 5.328, 0.0], [-9.228, 5.328, 0.0], [0.0, 0.0, 45.679]], "sites_fractional": [["Si", 0.9974, 0.5004, 0.5989], ["Si", 0.1687, 0.8337, 0.5992], ["Si", 0.0039, 0.9999, 0.6015], ["Si", 0.1603, 0.3344, 0.6011], ["Si", 0.3319, 0.6673, 0.5983], ["Si", 0.3347, 0.1734, 0.5993], ["Si", 0.5026, 0.5043, 0.5996], ["Si", 0.6688, 0.8316, 0.6005], ["Si", 0.4986, 0.9998, 0.5992], ["Si", 0.6613, 0.3348, 0.6005], ["Si", 0.8364, 0.6639, 0.6004], ["Si", 0.8324, 0.1682, 0.5991], ["C", 0.1654, 0.6664, 0.5852], ["C", 0.3334, 0.0036, 0.5863], ["C", 0.1653, 0.169, 0.5871], ["C", 0.3319, 0.4992, 0.5872], ["C", 0.5023, 0.834, 0.5862], ["C", 0.4994, 0.3372, 0.5852], ["C", 0.6702, 0.6675, 0.5864], ["C", 0.8352, 0.0004, 0.5876], ["C", 0.6645, 0.1677, 0.587], ["C", 0.8304, 0.4974, 0.5858], ["C", 0.001, 0.8332, 0.5868], ["C", 0.9979, 0.3344, 0.5855], ["Si", 0.166, 0.6664, 0.5444], ["Si", 0.3332, 0.0008, 0.5448], ["Si", 0.1661, 0.1671, 0.5453], ["Si", 0.3327, 0.4991, 0.5451], ["Si", 0.5008, 0.8335, 0.5448], ["Si", 0.5001, 0.3343, 0.5445], ["Si", 0.6676, 0.6666, 0.545], ["Si", 0.8339, 0.9998, 0.5454], ["Si", 0.6662, 0.1671, 0.5451], ["Si", 0.8323, 0.4992, 0.5448], ["Si", 0.0, 0.8332, 0.5452], ["Si", 0.9997, 0.3335, 0.5446], ["C", 0.1667, 0.5, 0.5312], ["C", 0.3333, 0.8333, 0.5312], ["C", 0.1667, 1.0, 0.5312], ["C", 0.3333, 0.3333, 0.5312], ["C", 0.5, 0.6667, 0.5312], ["C", 0.5, 0.1667, 0.5312], ["C", 0.6667, 0.5, 0.5312], ["C", 0.8333, 0.8333, 0.5312], ["C", 0.6667, 1.0, 0.5312], ["C", 0.8333, 0.3333, 0.5312], ["C", 0.0, 0.6667, 0.5312], ["C", 0.0, 0.1667, 0.5312], ["Si", 0.1667, 0.5, 0.4897], ["Si", 0.3333, 0.8333, 0.4897], ["Si", 0.1667, 1.0, 0.4897], ["Si", 0.3333, 0.3333, 0.4897], ["Si", 0.5, 0.6667, 0.4897], ["Si", 0.5, 0.1667, 0.4897], ["Si", 0.6667, 0.5, 0.4897], ["Si", 0.8333, 0.8333, 0.4897], ["Si", 0.6667, 1.0, 0.4897], ["Si", 0.8333, 0.3333, 0.4897], ["Si", 0.0, 0.6667, 0.4897], ["Si", 0.0, 0.1667, 0.4897], ["C", 0.1667, 0.6667, 0.4759], ["C", 0.3333, 0.0, 0.4759], ["C", 0.1667, 0.1667, 0.4759], ["C", 0.3333, 0.5, 0.4759], ["C", 0.5, 0.8333, 0.4759], ["C", 0.5, 0.3333, 0.4759], ["C", 0.6667, 0.6667, 0.4759], ["C", 0.8333, 0.0, 0.4759], ["C", 0.6667, 0.1667, 0.4759], ["C", 0.8333, 0.5, 0.4759], ["C", 0.0, 0.8333, 0.4759], ["C", 0.0, 0.3333, 0.4759], ["Si", 0.1667, 0.6667, 0.4346], ["Si", 0.3333, 0.0, 0.4346], ["Si", 0.1667, 0.1667, 0.4346], ["Si", 0.3333, 0.5, 0.4346], ["Si", 0.5, 0.8333, 0.4346], ["Si", 0.5, 0.3333, 0.4346], ["Si", 0.6667, 0.6667, 0.4346], ["Si", 0.8333, 0.0, 0.4346], ["Si", 0.6667, 0.1667, 0.4346], ["Si", 0.8333, 0.5, 0.4346], ["Si", 0.0, 0.8333, 0.4346], ["Si", 0.0, 0.3333, 0.4346], ["C", 1.0, 0.5, 0.4209], ["C", 0.1667, 0.8333, 0.4209], ["C", 0.0, 0.0, 0.4209], ["C", 0.1667, 0.3333, 0.4209], ["C", 0.3333, 0.6667, 0.4209], ["C", 0.3333, 0.1667, 0.4209], ["C", 0.5, 0.5, 0.4209], ["C", 0.6667, 0.8333, 0.4209], ["C", 0.5, 1.0, 0.4209], ["C", 0.6667, 0.3333, 0.4209], ["C", 0.8333, 0.6667, 0.4209], ["C", 0.8333, 0.1667, 0.4209], ["Si", 1.0, 0.5, 0.3795], ["Si", 0.1667, 0.8333, 0.3795], ["Si", 0.0, 0.0, 0.3795], ["Si", 0.1667, 0.3333, 0.3795], ["Si", 0.3333, 0.6667, 0.3795], ["Si", 0.3333, 0.1667, 0.3795], ["Si", 0.5, 0.5, 0.3795], ["Si", 0.6667, 0.8333, 0.3795], ["Si", 0.5, 1.0, 0.3795], ["Si", 0.6667, 0.3333, 0.3795], ["Si", 0.8333, 0.6667, 0.3795], ["Si", 0.8333, 0.1667, 0.3795], ["C", 0.1667, 0.6667, 0.3656], ["C", 0.3333, 0.0, 0.3656], ["C", 0.1667, 0.1667, 0.3656], ["C", 0.3333, 0.5, 0.3656], ["C", 0.5, 0.8333, 0.3656], ["C", 0.5, 0.3333, 0.3656], ["C", 0.6667, 0.6667, 0.3656], ["C", 0.8333, 0.0, 0.3656], ["C", 0.6667, 0.1667, 0.3656], ["C", 0.8333, 0.5, 0.3656], ["C", 0.0, 0.8333, 0.3656], ["C", 0.0, 0.3333, 0.3656], ["H", 0.1667, 0.6667, 0.3422], ["H", 0.3333, 0.0, 0.3422], ["H", 0.1667, 0.1667, 0.3422], ["H", 0.3333, 0.5, 0.3422], ["H", 0.5, 0.8333, 0.3422], ["H", 0.5, 0.3333, 0.3422], ["H", 0.6667, 0.6667, 0.3422], ["H", 0.8333, 0.0, 0.3422], ["H", 0.6667, 0.1667, 0.3422], ["H", 0.8333, 0.5, 0.3422], ["H", 0.0, 0.8333, 0.3422], ["H", 0.0, 0.3333, 0.3422], ["Si", 0.9992, 0.4993, 0.9999], ["Si", 0.166, 0.8293, 0.9992], ["Si", 0.0001, 0.999, 0.0003], ["Si", 0.1654, 0.3292, 0.0008], ["Si", 0.3342, 0.6643, 0.0003], ["Si", 0.3346, 0.1651, 0.0005], ["Si", 0.5001, 0.4999, 0.0002], ["Si", 0.6655, 0.8336, 0.9999], ["Si", 0.5008, 0.0004, 0.0002], ["Si", 0.666, 0.3345, 0.0002], ["Si", 0.8335, 0.6638, 0.9995], ["Si", 0.8339, 0.1644, 0.0003], ["C", 0.1675, 0.6646, 0.0135], ["C", 0.3323, 0.9967, 0.0133], ["C", 0.1679, 0.1644, 0.0142], ["C", 0.3329, 0.4974, 0.0137], ["C", 0.4993, 0.8332, 0.0138], ["C", 0.4997, 0.3337, 0.014], ["C", 0.6678, 0.667, 0.0131], ["C", 0.8325, 0.9981, 0.0141], ["C", 0.6678, 0.1676, 0.0133], ["C", 0.8331, 0.4988, 0.014], ["C", 0.9999, 0.8311, 0.0128], ["C", 0.9992, 0.3325, 0.0134], ["Si", 0.1669, 0.6664, 0.0549], ["Si", 0.3327, 0.9988, 0.0549], ["Si", 0.1671, 0.1662, 0.0552], ["Si", 0.3332, 0.4992, 0.0551], ["Si", 0.4997, 0.8335, 0.0551], ["Si", 0.4998, 0.3337, 0.0551], ["Si", 0.6672, 0.6669, 0.0548], ["Si", 0.8329, 0.9994, 0.0551], ["Si", 0.6671, 0.1671, 0.0549], ["Si", 0.8331, 0.4996, 0.0551], ["Si", 0.9998, 0.8327, 0.0547], ["Si", 0.9995, 0.3332, 0.0549], ["C", 0.1667, 0.5, 0.0688], ["C", 0.3333, 0.8333, 0.0688], ["C", 0.1667, 1.0, 0.0688], ["C", 0.3333, 0.3333, 0.0688], ["C", 0.5, 0.6667, 0.0688], ["C", 0.5, 0.1667, 0.0688], ["C", 0.6667, 0.5, 0.0688], ["C", 0.8333, 0.8333, 0.0688], ["C", 0.6667, 1.0, 0.0688], ["C", 0.8333, 0.3333, 0.0688], ["C", 0.0, 0.6667, 0.0688], ["C", 0.0, 0.1667, 0.0688], ["Si", 0.1667, 0.5, 0.1102], ["Si", 0.3333, 0.8333, 0.1102], ["Si", 0.1667, 1.0, 0.1102], ["Si", 0.3333, 0.3333, 0.1102], ["Si", 0.5, 0.6667, 0.1102], ["Si", 0.5, 0.1667, 0.1102], ["Si", 0.6667, 0.5, 0.1102], ["Si", 0.8333, 0.8333, 0.1102], ["Si", 0.6667, 1.0, 0.1102], ["Si", 0.8333, 0.3333, 0.1102], ["Si", 0.0, 0.6667, 0.1102], ["Si", 0.0, 0.1667, 0.1102], ["C", 0.1667, 0.6667, 0.124], ["C", 0.3333, 0.0, 0.124], ["C", 0.1667, 0.1667, 0.124], ["C", 0.3333, 0.5, 0.124], ["C", 0.5, 0.8333, 0.124], ["C", 0.5, 0.3333, 0.124], ["C", 0.6667, 0.6667, 0.124], ["C", 0.8333, 0.0, 0.124], ["C", 0.6667, 0.1667, 0.124], ["C", 0.8333, 0.5, 0.124], ["C", 0.0, 0.8333, 0.124], ["C", 0.0, 0.3333, 0.124], ["Si", 0.1667, 0.6667, 0.1654], ["Si", 0.3333, 0.0, 0.1654], ["Si", 0.1667, 0.1667, 0.1654], ["Si", 0.3333, 0.5, 0.1654], ["Si", 0.5, 0.8333, 0.1654], ["Si", 0.5, 0.3333, 0.1654], ["Si", 0.6667, 0.6667, 0.1654], ["Si", 0.8333, 0.0, 0.1654], ["Si", 0.6667, 0.1667, 0.1654], ["Si", 0.8333, 0.5, 0.1654], ["Si", 0.0, 0.8333, 0.1654], ["Si", 0.0, 0.3333, 0.1654], ["C", 1.0, 0.5, 0.179], ["C", 0.1667, 0.8333, 0.179], ["C", 0.0, 0.0, 0.179], ["C", 0.1667, 0.3333, 0.179], ["C", 0.3333, 0.6667, 0.179], ["C", 0.3333, 0.1667, 0.179], ["C", 0.5, 0.5, 0.179], ["C", 0.6667, 0.8333, 0.179], ["C", 0.5, 1.0, 0.179], ["C", 0.6667, 0.3333, 0.179], ["C", 0.8333, 0.6667, 0.179], ["C", 0.8333, 0.1667, 0.179], ["Si", 1.0, 0.5, 0.2205], ["Si", 0.1667, 0.8333, 0.2205], ["Si", 0.0, 0.0, 0.2205], ["Si", 0.1667, 0.3333, 0.2205], ["Si", 0.3333, 0.6667, 0.2205], ["Si", 0.3333, 0.1667, 0.2205], ["Si", 0.5, 0.5, 0.2205], ["Si", 0.6667, 0.8333, 0.2205], ["Si", 0.5, 1.0, 0.2205], ["Si", 0.6667, 0.3333, 0.2205], ["Si", 0.8333, 0.6667, 0.2205], ["Si", 0.8333, 0.1667, 0.2205], ["C", 0.1667, 0.6667, 0.2343], ["C", 0.3333, 0.0, 0.2343], ["C", 0.1667, 0.1667, 0.2343], ["C", 0.3333, 0.5, 0.2343], ["C", 0.5, 0.8333, 0.2343], ["C", 0.5, 0.3333, 0.2343], ["C", 0.6667, 0.6667, 0.2343], ["C", 0.8333, 0.0, 0.2343], ["C", 0.6667, 0.1667, 0.2343], ["C", 0.8333, 0.5, 0.2343], ["C", 0.0, 0.8333, 0.2343], ["C", 0.0, 0.3333, 0.2343], ["H", 0.1667, 0.6667, 0.2577], ["H", 0.3333, 0.0, 0.2577], ["H", 0.1667, 0.1667, 0.2577], ["H", 0.3333, 0.5, 0.2577], ["H", 0.5, 0.8333, 0.2577], ["H", 0.5, 0.3333, 0.2577], ["H", 0.6667, 0.6667, 0.2577], ["H", 0.8333, 0.0, 0.2577], ["H", 0.6667, 0.1667, 0.2577], ["H", 0.8333, 0.5, 0.2577], ["H", 0.0, 0.8333, 0.2577], ["H", 0.0, 0.3333, 0.2577], ["O", 0.3227, 0.104, 0.8619], ["O", 0.5111, 0.5141, 0.9637], ["O", 0.8294, 0.4002, 0.7437], ["Nb", 0.6086, 0.7038, 0.6719], ["O", 0.256, 0.5167, 0.7068], ["O", 0.0534, 0.3185, 0.9135], ["O", 0.149, 0.1251, 0.9149], ["O", 0.982, 0.7924, 0.6811], ["O", 0.4348, 0.4903, 0.7523], ["O", 0.7497, 0.8123, 0.7008], ["O", 0.0415, 0.8088, 0.9061], ["O", 0.3478, 0.2007, 0.6349], ["O", 0.962, 0.4279, 0.6874], ["O", 0.1314, 0.3363, 0.6366], ["O", 0.6697, 0.7912, 0.7606], ["O", 0.4802, 0.9823, 0.6352], ["O", 0.5685, 0.6136, 0.8075], ["O", 0.999, 0.5129, 0.9641], ["Nb", 0.6742, 0.5041, 0.9352], ["O", 0.5275, 0.8329, 0.9161], ["O", 0.4677, 0.7392, 0.6793], ["O", 0.765, 0.5225, 0.7941], ["O", 0.6398, 0.1407, 0.9176], ["O", 0.3152, 0.173, 0.7383], ["Ta", 0.475, 0.6555, 0.935], ["O", 0.2753, 0.899, 0.7409], ["O", 0.6358, 0.3392, 0.6359], ["O", 0.7727, 0.1753, 0.6906], ["O", 0.416, 0.7362, 0.7436], ["O", 0.1412, 0.6159, 0.9112], ["O", 0.3009, 0.2888, 0.6835], ["O", 0.0348, 0.9894, 0.7219], ["Nb", 0.1455, 0.6194, 0.8158], ["O", 0.1647, 0.697, 0.6832], ["O", 0.1427, 0.2833, 0.744], ["O", 0.8304, 0.6464, 0.9632], ["O", 0.7785, 0.4969, 0.687], ["Nb", 0.2446, 0.1959, 0.8399], ["O", 0.1998, 0.3261, 0.8598], ["O", 0.84, 0.5282, 0.9121], ["O", 0.0105, 0.1512, 0.6832], ["O", 0.1524, 0.3116, 0.9654], ["Nb", 0.7439, 0.3115, 0.7071], ["O", 0.0979, 0.6066, 0.743], ["Nb", 0.6768, 0.0041, 0.9344], ["O", 0.8345, 0.1773, 0.6349], ["O", 0.9992, 0.4583, 0.7981], ["O", 0.3482, 0.6583, 0.9646], ["O", 0.3298, 0.6764, 0.634], ["O", 0.0885, 0.7255, 0.7916], ["Nb", 0.0228, 0.1667, 0.938], ["O", 0.841, 0.0297, 0.9163], ["O", 0.2264, 0.5978, 0.8529], ["O", 0.3346, 0.0165, 0.9126], ["Nb", 0.157, 0.9922, 0.8904], ["O", 0.881, 0.6943, 0.7467], ["O", 0.5143, 0.0159, 0.9641], ["O", 0.0689, 0.0286, 0.8578], ["O", 0.836, 0.1514, 0.964], ["Nb", 0.2605, 0.7241, 0.7238], ["O", 0.4443, 0.347, 0.8329], ["Ta", 0.637, 0.4963, 0.8275], ["O", 0.1828, 0.8268, 0.6351], ["O", 0.3521, 0.1619, 0.965], ["Nb", 0.9711, 0.2779, 0.6646], ["O", 0.539, 0.2487, 0.6906], ["O", 0.5856, 0.1559, 0.735], ["Nb", 0.1657, 0.4575, 0.8831], ["Nb", 0.1346, 0.121, 0.7589], ["O", 0.6509, 0.8354, 0.9639], ["Ta", 0.9532, 0.6066, 0.6666], ["O", 0.5139, 0.5137, 0.6363], ["Nb", 0.8403, 0.8375, 0.74], ["Nb", 0.8664, 0.507, 0.8673], ["Ta", 0.4847, 0.3432, 0.6612], ["Nb", 0.4034, 0.0687, 0.7195], ["O", 0.8504, 0.6515, 0.6359], ["O", 0.1579, 0.8104, 0.9633], ["O", 0.6547, 0.3414, 0.9642], ["O", 0.3218, 0.6456, 0.797], ["O", 0.9652, 0.4058, 0.872], ["O", 0.9431, 0.9801, 0.7704], ["O", 0.6735, 0.8169, 0.6363], ["O", 0.2544, 0.0273, 0.684], ["O", 0.7243, 0.3769, 0.8425], ["Nb", 0.3162, 0.3976, 0.7171], ["Nb", 0.9223, 0.5566, 0.7708], ["O", 0.7338, 0.6053, 0.859], ["O", 0.2008, 0.1564, 0.7984], ["Nb", 0.0726, 0.9942, 0.6783], ["O", 0.0151, 0.6477, 0.8457], ["O", 0.9911, 0.5019, 0.6349], ["Ta", 0.4809, 0.6515, 0.7753], ["O", 0.5257, 0.5126, 0.6908], ["O", 0.0003, 0.0112, 0.965], ["O", 0.3405, 0.5332, 0.9079], ["Nb", 0.4757, 0.1513, 0.9354], ["O", 0.6357, 0.6372, 0.918], ["Nb", 0.3405, 0.8267, 0.6582], ["O", 0.0243, 0.9982, 0.6372], ["O", 0.4171, 0.9209, 0.6956], ["O", 0.5315, 0.3333, 0.9161], ["Nb", 0.0402, 0.662, 0.9351]]}, "definitions": "The barrier for holes is the channel's valence edge less the insulator's, and that for electrons is the insulator's conduction edge less the channel's. By our own rule, the glass's valence edge passes over one filled level for every 20 anions, which in oxides usually puts it 0.2 to 0.7 eV under the highest, and with nitrogen can put it further. Its conduction edge passes over up to as many empty levels that are spread over fewer than ten atoms.", "run_times": ["r²SCAN and HSE06 on the channel's crystal (8 atoms): 8 s on 16 vCPUs (Intel Xeon).", "melt, quench and vibrations of the glass with PET-MAD, 6 runs (105 atoms): 850 to 2,890 s each on 4 vCPUs (AMD EPYC, Intel Xeon).", "r²SCAN relaxation of the glass in the DFT code, 6 runs (105 atoms): 214 to 764 s each on 16 vCPUs (AMD EPYC, Intel Xeon).", "levels of the glass in the DFT code, once with HSE06 and twice with dielectric-dependent PBE0, 6 runs (105 atoms): 308 to 757 s each on 16 vCPUs (AMD EPYC, Intel Xeon).", "melt and quench of the insulator on the channel with PET-MAD, 10 runs (271 atoms): 1,265 to 3,935 s each on 16 vCPUs (AMD EPYC).", "r²SCAN relaxation of the stack in the DFT code, 10 runs (367 atoms): 213 to 912 s each on 16 vCPUs (AMD EPYC, Intel Xeon)."]}